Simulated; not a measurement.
{"formula": "TaNb6Rh", "space_group": "Amm2", "property": "Bader charges", "method": {"name": "r²SCAN, with Bader's analysis of the density", "program": "our DFT code", "known_error": "In our tests on over 100 crystals, our DFT code's and VASP's mean charges of an element differed by 0.01 e in the median, and by about 0.3 e at most, in perchlorates, where our DFT code's match a calculation with all the electrons."}, "notes": ["Sites are numbered by element in the order of the structure's list, and are given only where an element's atoms differ by 0.05 e or more.", "A Bader charge is not an oxidation state: in a salt it's usually smaller, and in an alloy it also counts how the atoms share the space.", "Our own script averages the atoms' charges, and gives any maximum of the density on a bond between two like atoms of a non-metal or metalloid to those atoms.", "Electrons between the atoms, as in an electride, count as an atom's unless the density has a maximum there.", "The values leave out spin–orbit coupling."], "structure": {"cell": {"a": 3.294, "b": 9.209, "c": 9.168}, "sites": [["Ta", "2a", 0, 0, 0], ["Nb", "2a", 0, 0, 0.494], ["Nb", "2b", 0.5, 0, 0.7476], ["Nb", "4d", 0, 0.249, 0.2459], ["Nb", "4e", 0.5, 0.2483, 0.496], ["Rh", "2b", 0.5, 0, 0.2436]], "relaxed_in": "r²SCAN", "starting_structure": "a calculated one from the Alexandria database"}, "values": {"mean_charges_e": {"Ta": 0.21, "Nb": 0.19, "Rh": -1.38}, "charges_of_unlike_sites_e": {"Nb1": 0.28, "Nb2": 0.03, "Nb3": 0.32, "Nb4": 0.11}, "mean_basin_volumes_Å3": {"Ta": 17.6, "Nb": 16.9, "Rh": 20.3}}, "ground_state": {"method": "r²SCAN", "program": "our DFT code", "energy_above_hull_meV_per_atom": 0, "magnetic_order": "none"}, "run_times": {"this_property": ["Our DFT code, r²SCAN single point with Bader charges (8 atoms, 640 k-points): 47 s on 4 vCPUs (AMD EPYC)."]}}